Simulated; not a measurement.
{"formula": "Sr2FeIr2", "space_group": "Immm", "property": "plasma frequency and Fermi velocity", "method": {"name": "r²SCAN", "program": "The DFT code and BoltzTraP2 26.3.1", "known_error": "In our tests on 28 metals, its plasma frequencies missed the measured ones by 13% in the median and were mostly too high, most of all in the magnets Fe and FeSn, at 1.7 and 2.6 times the measured."}, "notes": ["BoltzTraP2 interpolated the bands from 2045 irreducible k-points. The sums over the Fermi surface are at 300 K, without spin–orbit coupling. The plasma frequency is Drude's, unscreened. All electrons are taken to have one mean free path λ, which isn't calculated. Correlations that make electrons heavier are left out.", "These are the figures of the magnetic order that is given, and can change much with that order.", "The remaining notes are on the crystal's structure and ground state.", "r²SCAN puts the magnetic metals Cr, Fe and Co too low in energy beside many of their compounds, so one that has been made can seem unstable, most of all where that element is among its competing phases.", "r²SCAN can give a metal moments that are too large, or that the real one lacks, and can choose the wrong order."], "values": {"plasma_frequency_eV": 2.88, "rms_fermi_velocity_1e5_m_per_s": 3.84, "resistivity_times_mean_free_path_1e-16_ohm_m2": 26.3, "lowest_plasma_frequency_eV": 1.83, "highest_plasma_frequency_eV": 3.68, "resistivity_times_mean_free_path_along_best_axis_1e-16_ohm_m2": 16.3, "resistivity_times_mean_free_path_along_worst_axis_1e-16_ohm_m2": 59.4, "spin_polarisation_of_current_percent": -9}, "structure": {"cell": {"a": 4.26, "b": 5.377, "c": 9.751}, "sites": [["Sr", "4i", 0, 0, 0.3007], ["Fe", "2b", 0, 0.5, 0.5], ["Ir", "4g", 0, 0.2595, 0]], "relaxed_in": "r²SCAN", "starting_structure": "a calculated one from the Alexandria database"}, "ground_state": {"method": "r²SCAN", "program": "dft", "energy_above_hull_meV_per_atom": 77, "magnetic_order": "ferrimagnetic"}, "notes_on_the_results": {"notes": ["The plasma frequency is 3.68 eV along b, 2.84 along a and 1.83 along c, with a root mean square of 2.88.", "The resistivity times λ is 16.3 × 10⁻¹⁶ Ω m² along b, 28.0 along a and 59.4 along c, with a harmonic mean of 26.3.", "The mean plasma frequency is 1.94 eV for the majority spin and 2.13 eV for the minority spin, which add in squares. In these sums the two spins have 0.19 and 0.29 states per eV and atom, with root-mean-square velocities of 4.08 and 3.67 × 10⁵ m/s. With one relaxation time, the current's spin polarisation is 9%, in favour of the minority spin."]}, "run_times": {"this_property": ["r²SCAN single point with band energies, 11 runs (10 atoms, 432 k-points, spin-polarised): from 32 s (bands at 511 k-points) to 79 s (bands at 281 k-points) on 16 vCPUs, summing to 9.4 min.", "BoltzTraP2, band interpolation and Boltzmann transport, 4 runs (10 atoms, 12 bands): from 4 s (107 irreducible k-points) to 21 s (2,045 irreducible k-points) on 4 vCPUs (AMD EPYC), summing to 36 s.", "Together these used 2.6 vCPU-hours."]}}